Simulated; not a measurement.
{"formula": "Bi5Nb2O12", "space_group": "C2/m", "property": "band gap and magnetic moments under pressure", "method": {"name": "r²SCAN, from cells of slightly less and more volume with the shape and atoms relaxed, at 0 K", "program": "dft", "known_error": "In our tests of r²SCAN on nine mostly stiff crystals without moments, the gap's dE/d ln V was on average 1.0 eV from the measured one and its dE/dP 7 meV per GPa, though a soft crystal's error per GPa can be many times that, and those tests say nothing of a magnet's slopes."}, "notes": ["The slopes leave out spin–orbit coupling, which can change them.", "The remaining notes are on the crystal's structure and ground state.", "With spin–orbit coupling a gap in r²SCAN is usually too narrow, so it needn't be nearer the real one than the gap without.", "r²SCAN can choose the wrong magnetic order, or give one to a crystal that really has none."], "caution": "Some of these results are doubtful; see the notes after them.", "structure": {"cell": {"a": 12.875, "b": 6.05, "c": 7.683, "beta": 108.34}, "sites": [["Bi", "2a", 0, 0, 0], ["Bi", "4i", 0.3023, 0, 0.1495], ["Bi", "4i", 0.3116, 0, 0.6859], ["Nb", "4h", 0, 0.2326, 0.5], ["O", "4i", 0.008, 0, 0.3144], ["O", "4i", 0.4971, 0, 0.6746], ["O", "8j", 0.1522, 0.2512, 0.082], ["O", "8j", 0.16, 0.2562, 0.5991]], "relaxed_in": "r²SCAN", "starting_structure": "a calculated one from the Alexandria database"}, "values": {"gap_slope_with_pressure_meV_per_GPa": null, "gap_slope_with_log_volume_eV": null, "least_direct_gap_slope_with_log_volume_eV": null, "log_moment_slope_with_log_volume": 0.08, "hydrostatic_bulk_modulus_GPa": 96.5}, "ground_state": {"method": "r²SCAN", "program": "dft", "energy_above_hull_meV_per_atom": 111, "band_gap_eV": 0.85, "band_gap_with_spin_orbit_eV": 0.75, "magnetic_order": "antiferromagnetic"}, "notes_on_the_results": {"notes": ["With 2% less and more volume (steps of 0.02 in ln V), and the shape and atoms relaxed, in the same magnetic order, the pressure changes by +2.21 and −1.65 GPa, which is a bulk modulus of 96.5 GPa. Each 1% of volume changes a by 0.44%, b by 0.24% and c by 0.42%, and the angles too.", "The r²SCAN gap changes by −32 meV when squeezed and by +1 meV when stretched. Those make no single slope. The squeezed side alone gives a dE/d ln V of 1.58 eV and the stretched side 0.06, and neither counts as a result.", "The least direct gap changes by −3 meV when squeezed and by −7 meV when stretched. Those make no single slope. The squeezed side alone gives a dE/d ln V of 0.13 eV and the stretched side −0.37, and neither counts as a result.", "The integral of the spin density's size, which is 0.06 μB per atom, changes by −0.35% when squeezed and by −0.02% when stretched, so d ln m/d ln V is 0.08.", "Its elastic constants didn't settle whether the structure is mechanically stable, and these results are for it with its symmetry kept.", "The remaining notes are on the crystal's structure and ground state.", "The ground state's band edges weren't searched for again with spin–orbit coupling, so its gap with that may be too wide.", "Where a spin is spread over several atoms, as here, the gap in r²SCAN was typically about half of HSE06's in our tests."]}, "run_times": {"this_property": ["r²SCAN relaxation in a fixed cell, 9 runs (38 atoms, 72 k-points, spin-polarised): from 52 s (5 steps) to 5.0 min (8 steps) on 16 vCPUs, summing to 25 min.", "r²SCAN single point with band energies, 3 runs (38 atoms, 72 k-points, bands at 30 k-points, spin-polarised): 63 to 67 s each on 16 vCPUs (Intel Xeon), summing to 3.2 min.", "Together these used 7.5 vCPU-hours."]}}